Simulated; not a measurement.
{"formula": "Zn4SeS3", "space_group": "P-43m", "property": "a dopant's or impurity's charge states, levels and formation energy", "of": {"defect": "interstitial Mg"}, "series": ["Guests between the atoms in Zn4SeS3 (P-43m)", "Mg between the atoms in different crystals"], "results": {"r²SCAN": {"method": {"name": "r²SCAN supercell at one k-point, searched from several starting structures in PBEsol, with more supplied afterwards, corrected for its size, and set against HSE06's band edges, with the energies of the states that are stable or nearly so from a larger supercell of 96 atoms", "program": "VASP 6.6.1 for the supercells and the alignment of the band edges, and our DFT code for the host's permittivities, gap in HSE06 and competing phases, with our own scripts for the search, the relaxations and the size correction", "known_error": "As it's run here, against 10 measured levels of interstitials (all in Si or Ge), this method was 0.08 eV off on average, or 7% of the gap (18% at worst), where guessing mid-gap is 27% off. Any that it didn't find in the gap (2) count as at its edge. That passed our mark. The tests of the method as it's run here weren't blind: the calculation, and our rules for which values count, were refined after results on those cases had been seen, though nothing was fitted to them. Formation energies were checked only for 8 interstitial 3d metals in Si, and were 0.43 eV (16%) from measured ones on average, and mostly too low.", "formation_energies": "They are VASP's, all lowered by 0.01 eV, which is our DFT code's difference from it on single points at a charge of +2, each with its own elements. That is because VASP's PAW files here are lighter."}, "values": {"host_band_gap_in_HSE06_eV": 3.03, "stable_charges": [2, 0], "further_charges_may_be_stable": true, "transition_levels": [{"charges": "+2/0", "above_valence_band_eV": 2.29, "below_conduction_band_eV": 0.74}], "formation_energy_with_fermi_level_at_valence_band_top_eV": {"+2": -1.02, "+1": 1.42, "0": 3.56, "-1": 7.03}, "formation_energy_with_fermi_level_in_mid_gap_eV": 2.01, "growth_for_these_energies": {"favours_the_defect": "most", "chemical_potentials_from_elements_at_0_K_eV": {"Mg": -1.39}, "in_equilibrium_with": ["the phases into which the crystal would decompose, in its place", "elemental Zn", "solid ZnS from the Materials Project", "solid MgS from the Materials Project"]}, "capture_of_a_carrier": {"charge_before": 0, "captures": "hole", "zero_phonon_line_eV": 2.15, "relaxation_energy_eV": 0.88, "mean_phonon_energy_meV": null, "huang_rhys_factor": null, "classical_barrier_to_nonradiative_capture_eV": null, "emission_peak_if_radiative_eV": 1.27, "emission_width_at_300_K_eV": null}}, "bader_charges": {"method": "Bader's partition of r²SCAN's density in our DFT code, on VASP's structures and spins, in units of e. They are usually much smaller than formal charges.", "by_the_cell's_charge": {"+2": {"guest": 1.69, "nearest_neighbours": [{"element": "Zn", "count": 4, "mean_charge": 0.89, "in_the_perfect_crystal": 0.93}, {"element": "Se", "count": 2, "mean_charge": -0.93, "in_the_perfect_crystal": -0.84}, {"element": "S", "count": 4, "mean_charge": -1.05, "in_the_perfect_crystal": -0.97}]}, "0": {"guest": 1.67, "nearest_neighbours": [{"element": "Zn", "count": 1, "mean_charge": 0.06, "in_the_perfect_crystal": 0.93}, {"element": "Se", "count": 1, "mean_charge": -1.01, "in_the_perfect_crystal": -0.84}, {"element": "S", "count": 3, "mean_charge": -1.12, "in_the_perfect_crystal": -0.97}]}}}, "second_code": {"method": "Our DFT code repeated the stable states in r²SCAN as single points on VASP's structures and spins, with its own PAW files and its own energies of the elements. It then searched each for a lower electronic state, with the spin free and the atoms held. The structures, the band edges, any change in a larger supercell and any hydrogen-like estimate are taken from the first calculation, so those aren't checked.", "levels_above_valence_band": {"(+2/0)": {"VASP_eV": 2.29, "dft_eV": 2.31, "difference_as_percent_of_the_gap": 0.6}}, "formation_energy_from_the_elements_in_mid_gap": {"VASP_eV": 0.64, "dft_eV": 0.62, "difference_as_percent": -2.3}, "search_by_charge": {"+2": "It found no state more than 0.05 eV lower.", "0": "It found no state more than 0.05 eV lower."}}, "g0w0": {"method": "Our DFT code ran G₀W₀ from r²SCAN, without spin–orbit coupling, on the host's own cell, with a k-mesh of 3×3×3, and on the defect's closed shells, with the supercell's 48 sites and one k-point. A closed shell's quasiparticle gives the level with the atoms held, and our own code corrects that for the cell's size, taking its charge as a point. VASP's energy of the relaxation that follows is added where an electron leaves, and subtracted where one arrives. A level that takes several electrons at once is the mean of its steps. These levels weren't converged in the cell's size or checked against measurements, and a d or f level can depend strongly on the functional from which G₀W₀ starts.", "host's_gap_eV": 3.4, "levels": {"(+2/0)": {"r²SCAN's_level_as_percent_of_HSE06's_gap": 76, "G₀W₀'s_level_above_its_valence_band_eV": 2.57, "as_percent_of_its_gap": 75, "steps": [{"from_charge": 2, "to_charge": 1, "G₀W₀'s_level_with_the_atoms_held_eV": 3.72, "r²SCAN's_relaxation_energy_eV": 0.88, "change_in_a_larger_supercell_eV": -0.05, "doubt": "The guest has a host atom's site at a charge of +1 but not at +2, so this relaxation energy includes that rearrangement."}, {"from_charge": 0, "to_charge": 1, "G₀W₀'s_level_with_the_atoms_held_eV": 1.48, "r²SCAN's_relaxation_energy_eV": 0.88, "change_in_a_larger_supercell_eV": -0.01}]}}}}, "HSE06": {"method": {"name": "HSE06 supercell at one k-point, with the atoms relaxed from where r²SCAN left them after a search in PBEsol, and from the structures that were supplied afterwards, and corrected for its size, with r²SCAN's changes of energy in a larger supercell of 96 atoms", "program": "Our DFT code, after the semilocal runs in VASP 6.6.1, with our own scripts for the search, the relaxations and the size correction", "known_error": "As it's run here, against 9 measured levels of interstitials (all in Si or Ge), this method was 0.13 eV off on average, or 12% of the gap (28% at worst), where guessing mid-gap is 26% off. Any that it didn't find in the gap (2) count as at its edge. That missed our pass mark, since it lacked over a fifth of the levels. It gave no value for 1 more. The tests of the method as it's run here weren't blind: the calculation, and our rules for which values count, were refined after results on those cases had been seen, though nothing was fitted to them."}, "values": {"host_band_gap_eV": 3.03, "stable_charges": [2, 0], "further_charges_may_be_stable": true, "transition_levels": [{"charges": "+2/0", "above_valence_band_eV": 2.46, "below_conduction_band_eV": 0.58}]}}, "DD-RSH-CAM": {"method": {"name": "DD-RSH-CAM supercell at one k-point, with the atoms relaxed from where r²SCAN left them after a search in PBEsol, and from the structures that were supplied afterwards, and corrected for its size, with r²SCAN's changes of energy in a larger supercell of 96 atoms", "program": "Our DFT code, after the semilocal runs in VASP 6.6.1, with our own scripts for the search, the relaxations and the size correction", "known_error": "As it's run here, against 9 measured levels of interstitials (all in Si or Ge), this method was 0.23 eV off on average, or 20% of the gap (54% at worst), and mostly too high, where guessing mid-gap is 26% off. Any that it didn't find in the gap (2) count as at its edge. That missed our pass mark, since it lacked over a fifth of the levels. It gave no value for 1 more. The tests of the method as it's run here weren't blind: the calculation, and our rules for which values count, were refined after results on those cases had been seen, though nothing was fitted to them."}, "values": {"host_band_gap_eV": 3.71, "stable_charges": [2, 0], "further_charges_may_be_stable": true, "transition_levels": [{"charges": "+2/0", "above_valence_band_eV": 3.0, "below_conduction_band_eV": 0.71}]}}}, "agreement": "The functionals r²SCAN, HSE06 and DD-RSH-CAM agree that this defect can turn positive (a donor level), and that it is stable at a charge of +2 and 0. A level counts here however deep it is, and needn't dope the crystal. Further charges may be stable in each. The one level that can be compared is (+2/0): r²SCAN, HSE06 and DD-RSH-CAM put it 76%, 81% and 81% of the way up their gaps, and differ by 5% of the gap. These results aren't independent: they share the structures that were supplied, the hybrids otherwise start from r²SCAN's structures and spins, or from each other's, and try no other charge, and r²SCAN takes HSE06's band edges.", "formation_energy_from_the_elements_in_mid_gap": {"about": "The guest comes from its element at 0 K, and any atom that it replaces returns to its own, so no compound limits their chemical potentials. The Fermi level is in the middle of HSE06's gap, and each method has its own lowest charge there. The elements have r²SCAN's structures and magnetic orders in each method, but for weak moments and moves worth under 0.05 eV, and any change that r²SCAN found in a larger supercell is added in each. Unless it's noted otherwise, the r²SCAN and rev-vdW-DF2 values are VASP's, shifted by our DFT code's difference from it on single points in r²SCAN. The HSE06 value comes from the same code and supercells as its levels, with no dispersion forces. The rev-vdW-DF2 value comes from single points in VASP on r²SCAN's structures and spins, at each charge within 0.5 eV of the lowest in r²SCAN. HSE06's and rev-vdW-DF2's formation energies haven't been checked against measurements.", "r²SCAN": {"program": "VASP, shifted towards our DFT code", "charge": 2, "energy_eV": 0.62}, "HSE06": {"program": "our DFT code", "charge": 2, "energy_eV": 0.7, "by_charge_with_fermi_level_at_valence_band_top_eV": {"+2": -2.34, "0": 2.58}}, "rev-vdW-DF2": {"program": "VASP, shifted towards our DFT code", "charge": 2, "energy_eV": 0.63}, "agreement": {"on_the_sign": "they agree", "spread_eV": 0.08, "spread_as_percent_of_the_mean_size": 12}}, "explaining_quantities": {"about": "These are for the first supercell, and the charges that came out stable, except those whose energy is only an estimate. Each functional relaxes from the last one's structure, and stops once it's predicted to gain under 8 meV more (16 in r²SCAN, after its first step), so distances may be a few hundredths of an Å off its own minimum, or still the last one's. One k-point can split bonds that should be equal, by as much as 6% for a soft centre in a narrow gap, and so a splitting of that size doesn't show a real distortion. A guest's move off its site may be false too. Orbitals are Kohn–Sham ones at the supercell's one k-point, which misses the band edges, and count from that functional's own valence-band top with no correction for the cell's charge, so they aren't transition levels. The nearest atoms needn't all be bonded.", "host_band_edges_on_r²SCAN's_structure_with_the_mean_potentials_aligned": {"r²SCAN": {"valence_band_top_eV": 0.0, "conduction_band_bottom_eV": 2.4}, "HSE06": {"valence_band_top_eV": -0.42, "conduction_band_bottom_eV": 2.62}}, "host_static_permittivity_in_r²SCAN_principal_values": [8.8, 8.8, 8.8], "r²SCAN": {"moments_and_shares": "within VASP's atomic spheres", "by_charge": {"+2": {"nearest_atoms_Å": {"S": [2.63, 2.65, 2.66, 2.67], "Zn": [2.67, 2.67, 2.68, 2.68], "Se": [2.7, 2.7]}, "largest_move_of_a_host_atom_Å": 0.31, "the_cell's_moment_μB": 0, "highest_filled_orbital": {"eV": -0.56, "percent_on_the_guest": 0}, "lowest_empty_orbital": {"eV": 3.3, "percent_on_the_guest": 0}}, "0": {"nearest_atoms_Å": {"S": [2.43, 2.47, 2.51], "Se": [2.6], "Zn": [2.72]}, "largest_move_of_a_host_atom_Å": 2.9, "the_cell's_moment_μB": 0, "highest_filled_orbital": {"eV": 1.26, "percent_on_the_guest": 1}, "lowest_empty_orbital": {"eV": 3.25, "percent_on_the_guest": 1}}}}, "HSE06": {"moments_and_shares": "Hirshfeld's and Voronoi's, in our DFT code", "by_charge": {"+2": {"nearest_atoms_Å": {"S": [2.62, 2.64, 2.64, 2.66], "Zn": [2.68, 2.68, 2.69, 2.69], "Se": [2.7, 2.7]}, "largest_move_of_a_host_atom_Å": 0.31, "the_cell's_moment_μB": 0, "highest_filled_orbital": {"eV": -0.59, "percent_on_the_guest": 0}, "lowest_empty_orbital": {"eV": 3.99, "percent_on_the_guest": 1}}, "0": {"nearest_atoms_Å": {"S": [2.41, 2.46, 2.5], "Se": [2.58], "Zn": [2.74]}, "largest_move_of_a_host_atom_Å": 2.9, "the_cell's_moment_μB": 0, "highest_filled_orbital": {"eV": 1.51, "percent_on_the_guest": 4}, "lowest_empty_orbital": {"eV": 3.99, "percent_on_the_guest": 2}}}}, "DD-RSH-CAM": {"moments_and_shares": "Hirshfeld's and Voronoi's, in our DFT code", "by_charge": {"+2": {"nearest_atoms_Å": {"S": [2.61, 2.62, 2.63, 2.64], "Zn": [2.69, 2.69, 2.7, 2.7], "Se": [2.69, 2.69]}, "largest_move_of_a_host_atom_Å": 0.32, "the_cell's_moment_μB": 0, "highest_filled_orbital": {"eV": -0.57, "percent_on_the_guest": 0}, "lowest_empty_orbital": {"eV": 4.63, "percent_on_the_guest": 3}}, "0": {"nearest_atoms_Å": {"S": [2.4, 2.42, 2.48], "Se": [2.58], "Zn": [2.8]}, "largest_move_of_a_host_atom_Å": 2.99, "the_cell's_moment_μB": 0, "highest_filled_orbital": {"eV": 1.56, "percent_on_the_guest": 4}, "lowest_empty_orbital": {"eV": 4.71, "percent_on_the_guest": 2}}}}}, "structure": {"host": {"relaxed_in": "r²SCAN", "relaxed_by": "our DFT code", "cell": {"a": 5.459}, "sites": [["Zn", "4e", 0.2564, 0.2564, 0.2564], ["Se", "1a", 0, 0, 0], ["S", "3c", 0, 0.5, 0.5]], "starting_structure": "an ordered model of a disordered alloy, made by putting other elements into a structure from the Materials Project or the Crystallography Open Database and relaxing it with the learned potential PET-OMat"}, "defect_in_r²SCAN": {"supercell_vectors_Å": [[-5.459, -5.459, 5.459], [-5.459, 5.459, 5.459], [-5.459, 0.0, -10.918]], "the_16_nearest_atoms_from_the_guest_by_charge_Å": {"+2": [["S", 0.01, -2.63, 0.0], ["S", -0.03, 0.03, -2.65], ["S", 0.02, 0.04, 2.66], ["S", 0.0, 2.67, 0.01], ["Zn", 1.5, 1.57, -1.56], ["Zn", -1.5, 1.58, 1.56], ["Zn", 1.53, -1.52, 1.58], ["Zn", -1.54, -1.55, -1.55], ["Se", 2.7, 0.03, 0.01], ["Se", -2.7, 0.03, -0.01], ["Zn", 1.31, -1.35, -4.06], ["Zn", -1.31, -1.34, 4.07], ["Zn", -1.3, -4.06, 1.38], ["Zn", 1.3, -4.06, -1.39], ["Zn", -1.36, 4.05, -1.41], ["Zn", 1.36, 4.06, 1.42]], "0": [["S", -1.63, -1.33, -1.2], ["S", 1.11, 1.85, -1.21], ["S", 1.25, -1.44, 1.64], ["Se", -1.5, 1.45, 1.55], ["Zn", 2.05, -1.3, -1.23], ["Zn", -0.01, -2.46, -2.43], ["Zn", 2.01, 0.46, -2.82], ["Zn", -2.94, 0.02, -2.53], ["Zn", 2.56, -0.02, 2.93], ["Zn", 2.57, 2.98, 0.17], ["Zn", -2.96, -2.62, 0.16], ["Zn", 2.65, -2.98, 0.51], ["Zn", -0.24, 3.09, -2.58], ["Zn", -0.04, 2.73, 2.97], ["Zn", -2.88, 2.85, 0.13], ["Zn", -0.13, -2.67, 3.06]]}}}, "notes": {"on all the methods": ["Charges from +2 to −4 were calculated, in a supercell of 48 atoms whose images lie 9.5 Å apart. There, at one mean-value k-point, away from Γ, VASP relaxed 114 defect structures with PBEsol, and then, with r²SCAN, the best at each charge that the defect held. A relaxation stops, often at its first step in the second functional, once it is predicted to gain under 4 meV more in the first or 8 meV in the second (16 after its first step), and that gain is counted. One that runs out of steps may have up to 50 meV left. The size correction (after Kumagai and Oba) uses a static permittivity of 8.8. Of the structures in PBEsol, 64 began from random places, at charges of +2, +1 and 0. An earlier best structure at each such charge was also relaxed further in PBEsol, towards a tolerance of 0.2 meV. Where PBEsol left other forms near the best there, the lowest few were relaxed in r²SCAN too. Last, twelve in PBEsol began from the best structure of a nearby charge. That stage, with its finds carried to nearby charges, lowered the first supercell's own state by 0.29 eV at +1 and 0.17 eV at 0. Since the first supercell's size can decide between close structures, one more of them, at a charge of +2, was relaxed in r²SCAN in a larger one too. No clearly lower state came of that. After all that, two more structures were supplied, since other runs of ours suggested a lower state or a further stable charge. At 0 and −1 there were two that we had reached by relaxations, at this charge or others, from a starting structure with the guest in a host atom's place and that atom beside it. Each was relaxed in r²SCAN in the first supercell and, if it was sound there, in the larger one, which decides. That lowered r²SCAN's own state by 0.22 eV at 0 and 0.76 eV at −1. Each form that we had reached so was also tried in PBEsol at any nearby charge where it seemed promising, and only the best were supplied.", "At a charge of −4 at least one starting structure didn't settle, or moved atoms too far out for this cell, and is left out. At a charge of −2 the search's last stage found a form 0.9 eV lower in PBEsol. It isn't counted, since it moved atoms too far out for this cell, may have distorted the crystal as a whole, or didn't settle in r²SCAN, so such a state isn't ruled out, and the energy and levels at that charge may be off by as much.", "But for what was supplied, only its likeliest places and some random ones were calculated, so a lower one may have been missed.", "A guest that takes a host atom's site, and leaves that atom between the others, can count as this defect too, but the search often misses such forms. The values aren't compared with those of the two as separate defects, which may cost less.", "At a charge of 0 it has in effect taken one Zn's site in the first supercell, so the atom without a site is the host's.", "Only the nearest neighbours are listed, so longer bonds may be left out.", "Every value leaves out spin–orbit coupling, which in r²SCAN narrows the host's gap by 0.05 eV (2%).", "The host was relaxed with its symmetry kept. On a coarser k-mesh that both codes took, VASP's gap with the supercell's PAW files differs from our DFT code's in HSE06 by −0.020 eV (−0.7%), and in DD-RSH-CAM by −0.018 eV (−0.5%).", "DD-RSH-CAM's share of exact exchange comes from the electronic permittivity in r²SCAN, and wasn't made self-consistent. Fitted to the screening in the random-phase approximation on r²SCAN's bands, its inverse range is 1.28 Å⁻¹.", "The search can still miss a lower structure. In 91 settled defects of a random sample, twelve further random starting structures at each charge that they held lowered the least energy at some Fermi level by over 0.1 eV in 11, in r²SCAN's first supercell. The median of those falls was 0.4 eV (17% of the gap), and the largest 1.9 eV. Counting unstable charges too, 27 of 424 states fell by over 0.1 eV. This record's search had one more round than was tested there, and how often that still misses a structure wasn't measured.", "At a charge of +1 and 0, the search's last stage replaced its earlier state, for a gain of under 0.5 eV. That earlier state could still be the lower in a larger supercell or a hybrid.", "To scale any error here, 0.1 eV is 3.3% of this crystal's gap in HSE06. The tests and other runs of ours that the methods' notes cite mostly used earlier builds of the programs."], "on r²SCAN": ["Aligned by the mean electrostatic potential, HSE06's valence-band top lies 0.42 eV below r²SCAN's, and its conduction-band bottom 0.22 eV above r²SCAN's, whose gap is 2.40 eV with the supercell's settings. Unless it is said below, a deep level stays put while those edges move, so its depth changes by that edge's shift.", "With r²SCAN, VASP also relaxed the states that are stable or nearly so in a larger supercell, of 96 atoms whose images lie 13.4 Å apart, and corrected them likewise. That changed their energies by −0.01 eV at +2, −0.06 eV at +1, −0.07 eV at 0 and −0.05 eV at −1. The results include those changes, while the structures and the relaxation that follows a capture are the first cell's. Any other charge takes the change of the nearest one that was repeated. Counting from the valence-band top, the first cell alone gave (+2/0) at 2.32 eV.", "The level (+2/0) takes more than one electron at once (negative U), and there the charge +1 lies 0.14 eV higher. No negative state was found to be stable in the gap (though the crossing (0/−1) lies only 0.43 eV inside the conduction band).", "At a charge of +2, it has 4 S at 2.63 to 2.67 Å, 4 Zn at 2.68 Å and 2 Se at 2.70 Å. At a charge of 0, it has 3 S at 2.43 to 2.51 Å, 1 Se at 2.60 Å and 1 Zn at 2.72 Å, and one Zn atom has moved 2.9 Å away from it.", "These energies put the crystal 8 meV per atom above its competing phases of other formulas, which is within the functional's error, so it is taken as level with them, which narrows the chemical potentials' range or fixes them. From its element at 0 K, whatever else that would form, it costs 1.39 eV less.", "At a charge of 0 the defect can capture a hole from the valence-band top, which frees 2.15 eV. The atoms then rearrange, by 33.9 amu^½ Å in mass-weighted distance, and give 0.88 eV to phonons, so the emission peaks at 1.27 eV. Of that relaxation, 0.11 eV is the correction for the cell's size, mostly for the ions' polarisation beyond it. The motion and its forces are only those within the cell. An atom moves by 1.5 Å or more, even to the nearest copy of the final structure. Any error in HSE06's gap passes into these energies. So this capture's relaxation may include a step from one well to another, which one pair of parabolas doesn't describe, and no phonon energy, Huang–Rhys factor, barrier or width is given. This capture is at the level (+1/0), 2.15 eV above the valence-band top and 0.89 eV below the conduction-band bottom. That isn't among the levels above, since the state at a charge of +1 misses being stable by 0.14 eV where it comes nearest. In that state, with one unpaired electron and 47% of the atoms' spin on one Zn, it has 3 S at 2.37 to 2.49 Å, 1 Se at 2.57 Å and 1 Zn at 2.67 Å, and one Zn atom has moved 2.6 Å away from it. In our tests of an earlier version of this method in GaN, emission peaks were 0.15 to 0.9 eV too low, or 4 to 26% of its gap.", "These numbers aren't settled, and are only for information. With the Fermi level at the valence-band top, the formation energy came out at 10.83 eV at a charge of −2.", "With the Fermi level at the valence-band top, the formation energy is 15.22 eV at a charge of −3 and 19.28 eV at −4. By these runs those charges are never stable, and in a larger cell the defect may not keep them.", "With the Fermi level less than 0.51 eV above the valence-band top its energy is below zero, so it would form until it had pushed the Fermi level back.", "HSE06 often makes so wide a gap too narrow, by a few tenths of an eV or, in the widest, by over 2 eV, so levels may lie further from one edge or both than is given, and one just inside the true gap may be missed. The edges' error also passes into the formation energies of charged states, and of those with a shallow or localised carrier.", "The chemical potentials rest on energies at 0 K in r²SCAN, by our DFT code, of the elements, the host and any competing phases, each relaxed within its symmetry and searched for lower magnetic states in small cells. Those phases were picked from lists of known and predicted crystals by earlier calculations and learned potentials' estimates, so one may have been missed. Unmeasured cells that seem to be only the host with a little of the guest weren't counted."], "on HSE06": ["Our DFT code then relaxed the perfect cell and ten of the defect's structures in HSE06, on the same lattice. The perfect cell's atoms hardly moved. The valence-band top and the gap of 3.03 eV are HSE06's by our DFT code for the crystal's own cell, whose atoms were relaxed likewise, but on a k-mesh and with its symmetry kept. That hardly changed the gap.", "At each structure's end our DFT code searched for a lower electronic state, with the net spin free. The atoms were held in that search, so it can miss a state that is lower only once they have moved. For the states that count it found none more than 0.03 eV lower.", "Last, this hybrid relaxed the defect straight from each supplied structure. At 0 and −1 that gave the state that counts, whose gain on relaxing is from there.", "With r²SCAN, VASP also relaxed the states that are stable or nearly so in a larger supercell, of 96 atoms whose images lie 13.4 Å apart, and corrected them likewise. That changed their energies by −0.01 eV at +2, −0.06 eV at +1, −0.07 eV at 0 and −0.05 eV at −1. HSE06 wasn't run in that cell, and its energies at those charges are given the same changes. Any other charge takes the change of the nearest one that was repeated.", "As the Fermi level rises through the gap, the defect's charge goes from +2 to 0. (+2/0) lies 2.46 eV above the valence-band top and 0.58 eV below the conduction-band bottom. It takes more than one electron at once (negative U), and there the charge +1 lies 0.15 eV higher. No negative state was found to be stable in the gap.", "Counting from the valence-band top, the study from r²SCAN's energies, in the same gap, has (+2/0) at 2.29 eV.", "At a charge of +2, it has 4 S at 2.62 to 2.66 Å, 4 Zn at 2.68 Å and 2 Se at 2.70 Å. At a charge of 0, it has 3 S at 2.41 to 2.50 Å, 1 Se at 2.58 Å and 1 Zn at 2.74 Å, and one Zn atom has moved 2.9 Å away from it.", "The defect's own relaxation in HSE06 gained 0.01 eV at +2, 0.01 eV at +1, 0.02 eV at 0, 0.02 eV at −1, 0.03 eV at −2, 0.04 eV at −3 and 0.03 eV at −4.", "The following capture's numbers are only for information, and aren't settled, since one of its two states isn't counted as stable. At a charge of 0 the defect can capture a hole from the valence-band top, which frees 2.31 eV. The atoms then rearrange, by 33.8 amu^½ Å in mass-weighted distance, and give 1.01 eV to phonons, so the emission peaks at 1.30 eV. Of that relaxation, 0.12 eV is the correction for the cell's size, mostly for the ions' polarisation beyond it. The motion and its forces are only those within the cell. An atom moves by 1.5 Å or more, even to the nearest copy of the final structure. Any error in HSE06's gap passes into these energies. So this capture's relaxation may include a step from one well to another, which one pair of parabolas doesn't describe, and no phonon energy, Huang–Rhys factor, barrier or width is given. This capture is at the level (+1/0), 2.31 eV above the valence-band top and 0.73 eV below the conduction-band bottom. That isn't among the levels above, since the state at a charge of +1 misses being stable by 0.15 eV where it comes nearest. In that state, with one unpaired electron and 36% of the atoms' spin on one Zn, it has 3 S at 2.37 to 2.48 Å, 1 Se at 2.57 Å and 1 Zn at 2.69 Å, and one Zn atom has moved 2.6 Å away from it.", "HSE06 often makes so wide a gap too narrow, by a few tenths of an eV or, in the widest, by over 2 eV, so levels may lie further from one edge or both than is given, and one just inside the true gap may be missed."], "on DD-RSH-CAM": ["Our DFT code then relaxed the perfect cell and ten of the defect's structures in DD-RSH-CAM, on the same lattice. The perfect cell's atoms hardly moved. The valence-band top and the gap of 3.71 eV are DD-RSH-CAM's by our DFT code for the crystal's own cell, whose atoms were relaxed likewise, but on a k-mesh and with its symmetry kept. That widened the gap by 0.01 eV. DD-RSH-CAM's share of exact exchange falls from 100% at short range to 18% at long range, which is the inverse of the crystal's electronic permittivity, and is half way between at 0.4 Å.", "At each structure's end our DFT code searched for a lower electronic state, with the net spin free. The atoms were held in that search, so it can miss a state that is lower only once they have moved. For the states that count it found none more than 0.03 eV lower.", "Last, this hybrid relaxed the defect straight from each supplied structure. At 0 and −1 that gave the state that counts, whose gain on relaxing is from there.", "With r²SCAN, VASP also relaxed the states that are stable or nearly so in a larger supercell, of 96 atoms whose images lie 13.4 Å apart, and corrected them likewise. That changed their energies by −0.01 eV at +2, −0.06 eV at +1, −0.07 eV at 0 and −0.05 eV at −1. DD-RSH-CAM wasn't run in that cell, and its energies at those charges are given the same changes. Any other charge takes the change of the nearest one that was repeated.", "As the Fermi level rises through the gap, the defect's charge goes from +2 to 0. (+2/0) lies 3.00 eV above the valence-band top and 0.71 eV below the conduction-band bottom. It takes more than one electron at once (negative U), and there the charge +1 lies 0.12 eV higher. No negative state was found to be stable in the gap (though the crossing (0/−1) lies only 0.39 eV inside the conduction band).", "Counting from the valence-band top, the study from r²SCAN's energies, in HSE06's gap of 3.0 eV, has (+2/0) at 2.29 eV. That puts (+2/0) 0.74 eV below HSE06's conduction-band bottom.", "At a charge of +2, it has 4 S at 2.61 to 2.64 Å, 4 Zn at 2.69 Å and 2 Se at 2.69 Å. At a charge of 0, it has 3 S at 2.40 to 2.48 Å, 1 Se at 2.58 Å and 1 Zn at 2.80 Å, and one Zn atom has moved 3.0 Å away from it.", "The defect's own relaxation in DD-RSH-CAM gained 0.02 eV at +2, 0.03 eV at +1, 0.08 eV at 0, 0.07 eV at −1, 0.08 eV at −2, 0.10 eV at −3 and 0.14 eV at −4.", "The following capture's numbers are only for information, and aren't settled, since one of its two states isn't counted as stable. At a charge of 0 the defect can capture a hole from the valence-band top, which frees 2.88 eV. The atoms then rearrange, by 33.5 amu^½ Å in mass-weighted distance, and give 1.32 eV to phonons, so the emission peaks at 1.56 eV. Of that relaxation, 0.12 eV is the correction for the cell's size, mostly for the ions' polarisation beyond it. The motion and its forces are only those within the cell. An atom moves by 1.5 Å or more, even to the nearest copy of the final structure. Any error in DD-RSH-CAM's gap passes into these energies. So this capture's relaxation may include a step from one well to another, which one pair of parabolas doesn't describe, and no phonon energy, Huang–Rhys factor, barrier or width is given. This capture is at the level (+1/0), 2.88 eV above the valence-band top and 0.83 eV below the conduction-band bottom. That isn't among the levels above, since the state at a charge of +1 misses being stable by 0.12 eV where it comes nearest. In that state, with one unpaired electron and 35% of the atoms' spin on one Zn, it has 3 S at 2.35 to 2.46 Å, 1 Se at 2.56 Å and 1 Zn at 2.68 Å, and one Zn atom has moved 2.6 Å away from it."]}, "run_times": ["HSE06 single point, with a search for lower states, in our DFT code (48 atoms): 111 s on 8 vCPUs (AMD EPYC).", "HSE06 relaxation, with a search for lower states, in our DFT code, 9 runs (48 to 49 atoms): 55 to 433 s each on 8 vCPUs (AMD EPYC, Intel Xeon).", "HSE06 band edges of the host in our DFT code (8 atoms): 5 s on 16 vCPUs (AMD EPYC).", "HSE06 relaxation of the host's own cell in our DFT code (8 atoms): 12 s on 8 vCPUs (AMD EPYC).", "HSE06 band edges of the host in our DFT code (8 atoms): 9 s on 8 vCPUs (AMD EPYC).", "DD-RSH-CAM single point, with a search for lower states, in our DFT code (48 atoms): 128 s on 8 vCPUs (AMD EPYC).", "DD-RSH-CAM relaxation, with a search for lower states, in our DFT code, 9 runs (48 to 49 atoms): 63 to 510 s each on 8 vCPUs (AMD EPYC, Intel Xeon).", "DD-RSH-CAM band edges of the host in our DFT code (8 atoms): 8 s on 16 vCPUs (AMD EPYC).", "DD-RSH-CAM relaxation of the host's own cell in our DFT code (8 atoms): 11 s on 8 vCPUs (AMD EPYC).", "DD-RSH-CAM band edges of the host in our DFT code (8 atoms): 12 s on 8 vCPUs (AMD EPYC).", "HSE06 relaxation, with a search for lower states, in our DFT code, 3 runs (49 atoms): 16 to 18 s each on one H100.", "HSE06 single point, with a search for lower states, in our DFT code (49 atoms): 13 s on one H100.", "DD-RSH-CAM relaxation, with a search for lower states, in our DFT code, 4 runs (48 to 49 atoms): 18 to 24 s each on one H100.", "DD-RSH-CAM single point, with a search for lower states, in our DFT code (49 atoms): 19 s on one H100.", "HSE06 single point of a reference in our DFT code (2 atoms): 17 s on 8 vCPUs (AMD EPYC).", "r²SCAN single point, with a search for lower states, in our DFT code, 3 runs (48 to 49 atoms): 29 to 42 s each on 8 vCPUs (AMD EPYC, AMD EPYC 9755).", "r²SCAN single point of a reference in our DFT code (2 atoms): 3 s on 8 vCPUs (AMD EPYC).", "G₀W₀ of the host in our DFT code (8 atoms): 8 s on 16 vCPUs (AMD EPYC).", "G₀W₀ of a doped supercell in our DFT code, 2 runs (49 atoms): 118 to 230 s each on 16 vCPUs (AMD EPYC 9755, Intel Xeon)."]}